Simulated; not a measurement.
{"formula": "NaMgPO4", "space_group": "Pnma", "property": "relaxed structure and formation energy", "method": {"name": "r²SCAN", "program": "dft", "known_error": "On oxides and halides in our tests, it missed measured formation enthalpies by 0.07 eV per atom and volumes by 1% on average. Its competing phases and elements may have used any of our builds. Put on one zero, their energies agreed within 0.13 meV per atom in nine of ten, but about one magnetic run in fifty ended in another state."}, "notes": ["A learned potential took the relaxation's first steps, and DFT finished it. No distortion of lower symmetry was looked for, except any that an order of spins or orbitals brings, so the crystal may be unstable against one.", "The hull is built from a list of measured and predicted phases of these elements, in the same method. Most of those were relaxed by a learned potential and then loosely by DFT, which in a few left the potential's cell as it was.", "A label such as O1 counts that element's sites, in the structure's order.", "The formation energy is relative to bcc Na, hcp Mg, black P (measured enthalpies usually start from red P or else from white P, which lies higher) and O₂ molecules.", "The gap in r²SCAN is typically 20 to 30% too narrow, by our tests."], "values": {"formation_energy_eV_per_atom": -2.705, "energy_above_hull_meV_per_atom": 0, "cohesive_energy_eV_per_atom": 5.21, "band_gap_eV": 5.78, "gap_is_direct": true, "least_direct_gap_eV": 5.78, "density_g_per_cm3": 3.05, "volume_Å3_per_atom": 11.07, "magnetic_order": "none", "dimensions_of_bonding": 3, "is_polar": false, "nearest_neighbours_Å": {"P–O": 1.53, "Mg–O": 2.03, "Na–O": 2.31}, "neighbours": {"Na": "6 O (2 at 2.31, 2 at 2.33 and 2 at 2.39 Å)", "Mg": "6 O at 2.03 to 2.22 Å", "P": "4 O (1 at 1.53, 1 at 1.54 and 2 at 1.56 Å)", "O1": "1 P at 1.54 Å, 1 Mg at 2.03 Å and 2 Na at 2.33 Å", "O2": "1 P at 1.53 Å, 1 Mg at 2.07 Å and 2 Na at 2.31 Å", "O3": "1 P at 1.56 Å, 2 Mg at 2.12 and 2.22 Å and 1 Na at 2.39 Å"}, "shortest_distances_of_other_pairs_Å": {"Na–Na": 3.07, "Na–Mg": 3.27, "Mg–Mg": 3.99}, "lowest_mixture_of_other_formulas": [{"formula": "Na2Mg5(PO4)4", "space_group": "P-1", "share_of_atoms": 0.771, "formation_energy_eV_per_atom": -2.778, "structure_is_from": "the Materials Project"}, {"formula": "Na3PO4", "space_group": "P-42_1c", "share_of_atoms": 0.229, "formation_energy_eV_per_atom": -2.371, "structure_is_from": "the Materials Project"}], "energy_above_that_mixture_meV_per_atom": -20}, "measured": ["Measured on NaMgPO4 (P212121): volume 10.93 Å³/atom (293 K, diffraction)."], "structure": {"cell": {"a": 10.264, "b": 6.139, "c": 4.919}, "sites": [["Na", "4a", 0, 0, 0], ["Mg", "4c", 0.2185, 0.25, 0.4971], ["P", "4c", 0.3923, 0.25, 0.9408], ["O", "4c", 0.0357, 0.25, 0.6526], ["O", "4c", 0.3825, 0.25, 0.2506], ["O", "8d", 0.1775, 0.5522, 0.3071]], "relaxed_in": "r²SCAN", "before_relaxation": {"source": "a guess, made by putting other elements into another crystal's structure, and relaxing or resizing it with learned potentials", "space_group": "Pnma", "cell": {"a": 10.25, "b": 6.158, "c": 4.914}, "sites": [["Na", "4a", 0, 0, 0], ["Mg", "4c", 0.2184, 0.25, 0.4985], ["P", "4c", 0.3919, 0.25, 0.9423], ["O", "4c", 0.0355, 0.25, 0.6513], ["O", "4c", 0.3823, 0.25, 0.2526], ["O", "8d", 0.178, 0.5526, 0.3092]]}}, "notes_on_the_results": {"notes": ["Through its 6 O, Na shares edges with 2 Na, 2 Mg and 2 P, and corners with 4 Mg and 2 P. Through its 6 O, Mg shares edges with 2 Na and 1 P, and corners with 4 Na, 4 Mg (Mg–O–Mg 133°) and 4 P. Through its 4 O, P shares edges with 2 Na and 1 Mg, and corners with 2 Na and 4 Mg.", "Another structure of this formula, one from the Materials Project in space group P2_12_12_1, is level with the crystal, and its volume is about 2% smaller.", "The relaxed crystal is itself among the listed phases, one built by analogy with a form of NaCdPO₄.", "No moments survive from a start with parallel spins.", "The band gap is direct, at Γ."]}, "run_times": {"relaxation_and_ground_state": ["The learned potential PET-MAD, first guess at the structure, which DFT may not use (28 atoms): 12 s on 4 vCPUs (AMD EPYC).", "r²SCAN single point (28 atoms, 36 k-points, spin-polarised): 23 s on 4 vCPUs (Intel Xeon).", "r²SCAN single point (28 atoms, 120 k-points): 15 s on 16 vCPUs (Intel Xeon).", "r²SCAN relaxation (28 atoms, 36 k-points, 6 steps): 10 s on 16 vCPUs (Intel Xeon).", "r²SCAN single point with band energies, 2 runs (28 atoms, 36 k-points): 9 s (bands at 18 k-points) and 16 s (bands at 72 k-points) on 16 vCPUs (Intel Xeon).", "Together these used 16 vCPU-minutes."]}}